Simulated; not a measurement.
{"formula": "La3Mg2In4", "space_group": "C2/m", "property": "relaxed structure and formation energy", "method": {"name": "r²SCAN", "program": "dft", "known_error": "On alloys and other crystals with few anions or none in our tests, it missed measured formation enthalpies by 0.05 eV per atom and volumes by 1.5% on average. Its competing phases and elements may have used any of our builds. Put on one zero, their energies agreed within 0.13 meV per atom in nine of ten, but about one magnetic run in fifty ended in another state."}, "notes": ["A learned potential took the relaxation's first steps, and DFT finished it. No distortion of lower symmetry was looked for, except any that an order of spins or orbitals brings, so the crystal may be unstable against one.", "The hull is built from a list of measured and predicted phases of these elements, in the same method. Most of those were relaxed by a learned potential and then loosely by DFT, which in a few left the potential's cell as it was.", "The states at the Fermi level are averaged over about 0.1 eV.", "A label such as La1 counts that element's sites, in the structure's order.", "The formation energy is relative to double hcp La, hcp Mg and tetragonal In.", "Our list of phases has no other structure of this formula, so none was compared."], "values": {"formation_energy_eV_per_atom": -0.566, "energy_above_hull_meV_per_atom": 22, "cohesive_energy_eV_per_atom": 3.32, "band_gap_eV": 0.0, "states_at_fermi_level_per_eV_per_atom": 0.54, "unenhanced_sommerfeld_coefficient_mJ_per_K2_per_mol_of_atoms": 1.27, "density_g_per_cm3": 5.93, "volume_Å3_per_atom": 28.78, "magnetic_order": "none", "dimensions_of_bonding": 3, "is_polar": false, "nearest_neighbours_Å": {"Mg–In": 2.88, "La–In": 3.33}, "neighbours": {"La1": "8 In (4 at 3.33, 2 at 3.67 and 2 at 3.71 Å), 4 Mg at 3.52 Å and 2 La at 4.01 Å", "La2": "8 In at 3.34 to 3.68 Å, 4 Mg (1 at 3.48 and 3 at 3.51 Å) and 2 La at 4.01 and 4.02 Å", "Mg": "5 In (3 at 2.88 to 2.91 and 2 at 3.70 to 3.75 Å) and 6 La (1 at 3.48, 3 at 3.51 and 2 at 3.52 Å)", "In1": "2 Mg at 2.88 Å, 1 In at 2.90 Å and 6 La at 3.38 to 3.67 Å", "In2": "2 Mg at 2.91 and 3.70 Å, 2 In at 2.96 Å and 6 La at 3.33 to 3.71 Å"}, "lowest_mixture_of_other_formulas": [{"formula": "LaMgIn", "space_group": "P-62m", "share_of_atoms": 0.4, "formation_energy_eV_per_atom": -0.542, "structure_is_by_analogy": true}, {"formula": "La3In5", "space_group": "Cmcm", "share_of_atoms": 0.356, "formation_energy_eV_per_atom": -0.686, "structure_is_by_analogy": true}, {"formula": "La3Mg4In4", "space_group": "Immm", "share_of_atoms": 0.244, "formation_energy_eV_per_atom": -0.523, "structure_is_from": "Alexandria"}], "energy_above_that_mixture_meV_per_atom": 22}, "structure": {"cell": {"a": 11.788, "b": 4.976, "c": 9.543, "beta": 112.26}, "sites": [["La", "2a", 0, 0, 0], ["La", "4i", 0.3337, 0, 0.3316], ["Mg", "4i", 0.3892, 0, 0.7201], ["In", "4i", 0.0759, 0, 0.4105], ["In", "4i", 0.3047, 0, 0.9694]], "relaxed_in": "r²SCAN", "before_relaxation": {"source": "a calculated one from the Alexandria database", "space_group": "C2/m", "cell": {"a": 11.718, "b": 5.025, "c": 9.577, "beta": 113.86}, "sites": [["La", "2a", 0, 0, 0], ["La", "4i", 0.3332, 0, 0.332], ["Mg", "4i", 0.3896, 0, 0.721], ["In", "4i", 0.0749, 0, 0.4082], ["In", "4i", 0.303, 0, 0.9672]]}}, "notes_on_the_results": {"notes": ["The relaxed crystal is itself among the listed phases, one from Alexandria.", "No lower state came from starting with parallel or opposed spins."]}, "run_times": {"relaxation_and_ground_state": ["The learned potential PET-MAD, first guess at the structure, which DFT may not use (9 atoms): 13 s on 4 vCPUs (Intel Xeon).", "r²SCAN single point, 9 runs (9 atoms): from 11 s (120 k-points, light settings) to 32 s (120 k-points, spin-polarised, light settings) on 4 vCPUs (AMD EPYC), summing to 3.2 min.", "r²SCAN single point, 5 runs: from 10 s (18 atoms, 72 k-points, spin-polarised, light settings) to 13 s (18 atoms, 60 k-points, spin-polarised, light settings) on 16 vCPUs (AMD EPYC), summing to 60 s.", "r²SCAN relaxation (9 atoms, 192 k-points, 6 steps): 15 s on 16 vCPUs (AMD EPYC).", "r²SCAN single point with band energies (9 atoms, 192 k-points, bands at 252 k-points): 17 s on 16 vCPUs (AMD EPYC).", "Together these used 38 vCPU-minutes."]}}